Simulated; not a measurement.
{"film": "amorphous In–Ga–Zn oxide (In:Ga:Zn = 2:1:3)", "defect": "an oxygen vacancy", "method": "Plane-wave PAW DFT in VASP 6.6.1, with the potentials In_d, Ga_d_GW, Zn, O and H, at 450 eV, in a periodic amorphous cell of about 72 metal atoms, made self-consistent at the one k-point (¼, ¼, ¼). Each run begins with a rough one in PBEsol, which in a charged cell gives a BRMIX warning, as it starts from neutral atoms. Every run is a single point at a structure that r²SCAN relaxed in our DFT code, in a cell that a learned potential had quenched. A defect's structure is a minimum from a search about one site. It needn't be the lowest there, nor its charge the stable one. The cell has one defect for about 100 O, and a uniform background cancels any charge. Its O are matched to the perfect film's by the least movement, which also names any vacant site, and a distance from the defect is from the nearest of that site and its H. r²SCAN and LAK are meta-GGAs, and HSE06 is a screened hybrid. A quadrupole coupling, as NMR sees it, is C_Q = eQV_zz/h, where V_zz is the largest principal value in size of the electric field gradient at the nucleus, with the atoms at rest and no spin. η is that tensor's asymmetry, from 0 to 1, and near 1 the sign of C_Q means little. Q is 2.85783 for ²H, −25.58 for ¹⁷O, 772 for ¹¹⁵In, 107 for ⁷¹Ga and 122 for ⁶⁷Zn, in mb (Pyykkö, Mol. Phys. 116, 1328, 2018), the last good to 8%. The cores are frozen, so their polarisation is left out. The atoms described are any H, any hydroxyl's O, the nearest metal to any H on metal and, where electrons are trapped, the nearby metal or pair of metals whose spheres gain most s electrons in r²SCAN. Beside an H, those must also match the metals that hold the electrons in our DFT code. If that leaves no O or no metal, the most changed one is added, which is that within 4 Å whose 1s level the defect moves most, up or down. In, Ga and Zn count as bonded to O within 2.65, 2.35 and 2.5 Å, and to H within 2.45, 2.2 and 2.25, and H to O within 1.3.", "film's_making": "The film is modelled by 7 cubic, periodic and stoichiometric cells of 162 atoms, with no surface and no hydrogen of their own. A learned potential cooled each from a melt, at 10 K/ps from 1,900 to 700 K, at no pressure. 3 more of this film's cells were dropped for beginning to crystallise. r²SCAN relaxed the cells to zero pressure, though a cube keeps a shear stress of about 1 GPa, and aged them: it put a vacancy (neutral, and +2) or a proton at each O, or a hydride beside each metal atom, relaxed, undid that and relaxed again, and kept any form that was over 0.04 eV lower with no O–O or metal–metal bond. A wider search can still find lower ones. A sputtered or ALD film isn't made so, and its structure may differ.", "known_errors": "Against PySCF's r²SCAN with all electrons in 11 small molecules, the gradients at In, Ga and Zn were on average 10 to 12% too small with the usual potentials, and 2 to 4% with semicore ones, which free the next s and p shells. With either they were about 4% too small at O, and 3% too large at H. In four cells of amorphous InGaZnO₄, semicore potentials raised In's by 10%, Ga's by 9% and Zn's by 4%. No value here is corrected for that. In five defects' cells with the usual potentials, a cutoff of 600 eV or four k-points moved an element's in r²SCAN by under 1% on average. No larger cell was tried, and no second code has repeated a film.", "lab_check": "Against seven measured couplings of Zn, Ga and O in crystalline oxides and hydroxides, r²SCAN's median miss was 20%, which misses our bar of 15%, LAK's 20% and HSE06's 18%. r²SCAN's were 20 to 26% too small at three Ga, 43% at the one Zn, and up to 17% too large at three O. With semicore potentials, which we tried afterwards, its median miss was 18%. We found none at In or H, or in a film.", "series": "Quadrupole couplings: oxygen vacancies in amorphous In–Ga–Zn oxide (In:Ga:Zn = 2:1:3)", "cell": {"name": "cell 4, site 117", "atoms_with_no_defect": "In24 Ga12 Zn36 O90", "side_Å": 12.63, "film's_density_g/cm³": 6.06}, "charge": "0", "metals_about_the_vacant_site_in_the_perfect_film": "In2Zn2", "atoms_within_4_Å_of_the_defect_or_described_below,_by_their_numbers_in_this_cell,_xyz_in_Å": "the vacant site: 0.00 0.00 0.00; Zn 65: 0.47 0.17 -1.35; In 17: -1.59 -0.11 0.74; Zn 39: 0.93 -1.34 0.99; In 20: 0.85 2.12 1.02; O 88: 1.69 1.66 -0.87; O 127: -0.83 1.37 2.11; O 129: 1.84 0.41 2.00; O 77: -0.43 -1.33 2.39; O 117: 0.86 -1.27 -2.62; O 134: -0.57 1.07 -2.79; O 100: 0.07 -3.06 0.07; O 128: -3.00 1.23 -0.38; O 73: -0.35 3.33 -0.20; In 4: -1.77 2.55 -1.64; Zn 49: 0.68 -3.00 -1.81; In 21: 0.37 0.22 3.63; O 125: -3.08 -1.35 1.76; Zn 46: -0.81 -0.71 -3.72; O 96: 2.20 -2.53 1.98; Zn 71: 3.53 1.67 -0.41", "nuclei": [{"nucleus": "¹⁷O of atom 73", "is": "the most changed O within 4 Å", "neighbours_(and_how_many_O_each_metal_has)": "Zn at 2.03 Å (4 O), In at 2.10 Å (5 O), Zn at 2.17 Å (5 O), In at 2.17 Å (6 O)", "from_the_defect_Å": 3.36, "in_the_perfect_film": "Zn at 2.05 Å (4 O), Zn at 2.06 Å (4 O), In at 2.14 Å (6 O), In at 2.16 Å (6 O)", "moved_from_there_Å": 0.14, "in_the_perfect_film_in_r²SCAN": {"C_Q_MHz": 1.34, "η": 0.33}, "C_Q_MHz": {"r²SCAN": 1.94, "LAK": 1.79, "HSE06": 2.1}, "η": {"r²SCAN": 0.52, "LAK": 0.54, "HSE06": 0.57}}, {"nucleus": "¹¹⁵In of atom 17", "is": "a metal with a share of the trapped electrons", "neighbours": "O at 2.16, 2.19, 2.25 and 2.35 Å; nearest metal Zn at 2.81 Å", "from_the_defect_Å": 1.76, "in_the_perfect_film": "O at 2.11, 2.12, 2.12, 2.15 and 2.25 Å; nearest metal Zn at 3.01 Å", "moved_from_there_Å": 0.44, "s_electrons_gained_in_r²SCAN": 0.11, "in_the_perfect_film_in_r²SCAN": {"C_Q_MHz": 208, "η": 0.6}, "C_Q_MHz": {"r²SCAN": -130, "LAK": -143, "HSE06": -146}, "η": {"r²SCAN": 0.47, "LAK": 0.39, "HSE06": 0.41}}], "other_atoms_within_4_Å": {"columns": "the atom (and its neighbours), its distance from the defect in Å, C_Q in MHz in the perfect film in r²SCAN, the same here in r²SCAN, LAK and HSE06, and η here in r²SCAN", "rows": ["Zn 65 (3 O, was 4 O) 1.44 -20.5 -15.8 -15.7 -16.1 0.75", "Zn 39 (4 O) 1.91 -21.2 -6.0 -6.2 -6.2 0.62", "In 20 (5 O, was 6 O) 2.50 -102 160 159 169 0.72", "O 88 (InZn3) 2.53 -2.11 -1.33 -1.24 -1.29 0.61", "O 127 (In3Zn) 2.65 1.89 1.01 0.98 1.09 0.84", "O 129 (In3Zn2, was In3Zn) 2.75 -1.97 2.19 2.07 2.22 0.32", "O 77 (In3Zn) 2.77 -2.46 3.11 2.92 3.21 0.80", "O 117 (Zn4) 3.03 -1.43 1.08 -1.00 -1.13 0.99", "O 134 (In2Zn2) 3.04 -2.15 3.21 3.01 3.36 0.84", "O 100 (Zn4) 3.06 2.81 3.02 2.86 3.10 0.64", "O 128 (In3Zn) 3.27 2.18 1.29 1.23 1.26 0.86", "In 4 (6 O) 3.51 -147 -80 -79 -85 0.91", "Zn 49 (4 O) 3.57 -18.8 -18.6 -18.8 -19.4 0.46", "In 21 (6 O) 3.65 -152 150 150 159 0.46", "O 125 (In2Zn2) 3.79 2.85 2.44 2.42 2.45 0.46", "Zn 46 (4 O) 3.87 22.6 24.4 25.0 24.5 0.28", "O 96 (InZn4) 3.89 1.11 1.73 1.69 1.79 0.85", "Zn 71 (4 O) 3.93 -23.2 -22.9 -23.2 -24.0 0.20"]}, "run_times": ["r²SCAN ground state, with core levels and field gradients, in VASP, 2 runs (161 to 162 atoms): 409 to 672 s each on 16 vCPUs (AMD EPYC, Intel Xeon).", "LAK ground state, with core levels and field gradients, in VASP (161 atoms): 881 s on 16 vCPUs (Intel Xeon).", "HSE06 ground state, with core levels and field gradients, in VASP (161 atoms): 3,006 s on 16 vCPUs (AMD EPYC)."]}